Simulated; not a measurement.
{"material": "Ni(111) on TiN(110) (rock salt structure)", "family": "metal films on conducting carbides and nitrides", "design": {"metal": "Ni(111)", "substrate": "TiN(110)"}, "interface": "Ni(111) on TiN(110) (rock salt structure)", "metal_structure": "fcc", "model": "A clean film on a clean face, at 0 K. It is strained to a common cell with at least six of its atoms to a layer, and never to a smaller one or a multiple of that, even where the two lattices match, so it usually meets the face at many different sites. The work of adhesion is the work to part them, or twice the metal's surface energy if that is less. The contact angle follows from it by the Young–Dupré equation.", "method": "r²SCAN+rVV10 with PAW at 450 eV, in the DFT code. The learned potential PET-MAD searched for the face's reconstruction and the film's placing, and DFT relaxed the lowest that it found, with the ceramic's lower half held and the film's outer layers rigid. There is no dipole correction. Each material's crystal and surface energy, and an insulator's band edges, were calculated once beforehand, and aren't among this design's timed runs.", "check_against_measurements": {"summary": "The work of adhesion was compared with published wetting, mostly read at second hand (Samsonov 1980, Xiao 1996, Nicholas 1998, Frage 2002, and others). Nearly all is of liquid drops, whose works were divided by 0.78, the median ratio of the liquids' measured tensions to the calculated surface energies. Only six pairs on these crystals were scored, too few for a verdict. Changes between Ag, Cu, Co and Ni on TiN were 0.89 J/m² off, against 1.68 for predicting none. The one change of substrate was 2.7 J/m² off, against a single doubtful angle for Co on ZrN, so the least change is supported only for a change of metal. On TiN and TiC, Ag, Cu, Co and Sn came out 0.5 to 1.2 J/m² too high. Pairs that reacted in the laboratory or were disputed were left out, though some are allowed here, such as Co on TiC. The angle was not scored, and the height is unchecked. Those six are all on the rock salt structure. Two that were found later, Cu on Mo₂C and Ag on Ti₂SnC, were missed by 0.1 and 0.2 J/m². The second was calculated to wet fully, so its value is just twice silver's surface energy. The other structures are unchecked, as are films of Sb, Bi and compounds.", "properties": {"work of adhesion": {"bar": "missed, with an error in a change of 1.30 J/m² where at most 0.45 was allowed, on 4 independent changes where 8 were needed", "least_change_taken_as_resolved": "1.5 J/m²"}}}, "warnings": ["The pair was screened for reactions by a potential with no spin, which can miss this metal's."], "work_of_adhesion_J_per_m2": 3.44, "work_to_part_J_per_m2": 3.44, "work_to_part_before_sides_relax_J_per_m2": 3.99, "work_to_part_by_PET_MAD_J_per_m2": 3.42, "contact_angle_degrees": 67, "metal_surface_energy_J_per_m2": 2.47, "ceramic_surface_energy_mean_of_both_faces_J_per_m2": 3.23, "first_layer_above_highest_ceramic_atom_angstrom": 1.91, "first_layer_to_nearest_ceramic_atom": {"Ni–Ti": {"least_angstrom": 2.26, "mean_angstrom": 2.51}, "Ni–N": {"least_angstrom": 1.95, "mean_angstrom": 2.44}}, "area_angstrom2": 63.1, "film_principal_strains": [0.0157, -0.0048], "angle_as_laid_between_film_shortest_in_plane_bond_and_face_shortest_repeat_degrees": 25.2, "k_mesh": [4, 3, 1], "structure_relaxed_by_PET_MAD": {"cell_angstrom": [[-5.975, 4.225, 0.0], [-2.988, -8.45, 0.0], [0.0, 0.0, 26.374]], "elements": ["Ti", "Ti", "Ti", "Ti", "Ti", "N", "N", "N", "N", "N", "Ti", "Ti", "Ti", "Ti", "Ti", "N", "N", "N", "N", "N", "Ti", "Ti", "Ti", "Ti", "Ti", "N", "N", "N", "N", "N", "Ti", "Ti", "Ti", "Ti", "Ti", "N", "N", "N", "N", "N", "Ti", "Ti", "Ti", "Ti", "Ti", "N", "N", "N", "N", "N", "Ti", "Ti", "Ti", "Ti", "Ti", "N", "N", "N", "N", "N", "Ni", "Ni", "Ni", "Ni", "Ni", "Ni", "Ni", "Ni", "Ni", "Ni", "Ni", "Ni", "Ni", "Ni", "Ni", "Ni", "Ni", "Ni", "Ni", "Ni", "Ni", "Ni", "Ni", "Ni", "Ni", "Ni", "Ni", "Ni", "Ni", "Ni", "Ni", "Ni", "Ni", "Ni", "Ni", "Ni", "Ni", "Ni", "Ni", "Ni", "Ni", "Ni", "Ni", "Ni", "Ni", "Ni", "Ni", "Ni"], "positions_angstrom": [[-4.482, -2.113, 5.639], [-4.482, 2.112, 5.639], [-1.494, -2.113, 5.639], [-4.482, -6.338, 5.639], [-7.469, -2.113, 5.639], [-4.482, -4.224, 5.5], [-4.482, 0.001, 5.5], [-1.494, -4.224, 5.5], [-1.494, 0.001, 5.5], [-7.469, -4.224, 5.5], [-5.976, -4.225, 6.86], [-5.976, -0.0, 6.86], [-2.988, -4.225, 6.86], [-2.988, -0.0, 6.86], [-0.001, -0.0, 6.86], [-5.975, -2.113, 6.949], [-5.975, 2.112, 6.949], [-2.988, -2.113, 6.949], [-2.988, 2.112, 6.949], [-2.988, -6.338, 6.949], [-4.482, -2.112, 8.447], [-4.482, 2.113, 8.447], [-1.494, -2.112, 8.447], [-4.482, -6.338, 8.447], [-7.469, -2.112, 8.447], [-4.482, -4.225, 8.447], [-4.482, -0.0, 8.447], [-1.494, -4.225, 8.447], [-1.494, 0.0, 8.447], [-7.469, -4.225, 8.447], [-5.978, -4.224, 9.948], [-5.98, 0.0, 9.949], [-2.99, -4.223, 9.94], [-2.988, -0.001, 9.943], [-0.002, -0.001, 9.951], [-5.969, -2.113, 9.959], [-5.981, 2.114, 9.962], [-3.002, -2.112, 9.957], [-2.985, 2.112, 9.95], [-2.973, -6.34, 9.957], [-4.494, -2.117, 11.502], [-4.475, 2.114, 11.491], [-1.528, -2.106, 11.501], [-4.465, -6.347, 11.482], [-7.452, -2.116, 11.517], [-4.49, -4.231, 11.441], [-4.492, -0.001, 11.442], [-7.469, 0.001, 11.471], [-1.494, -0.003, 11.475], [-7.464, -4.231, 11.476], [-5.949, -4.265, 12.885], [-5.96, 0.049, 12.893], [-3.019, -4.24, 12.838], [-3.025, 0.017, 12.857], [-5.969, 4.206, 12.902], [-6.014, -2.142, 12.936], [-5.99, 2.114, 12.85], [-2.976, -2.128, 12.943], [-5.948, -6.36, 12.885], [-2.974, -6.305, 12.87], [-9.204, -6.412, 14.748], [-11.228, -5.01, 14.966], [-11.478, -7.429, 14.91], [-11.802, -10.034, 14.752], [-9.056, -3.93, 15.109], [-13.291, -3.681, 14.954], [-13.47, -6.102, 14.177], [-13.684, -8.531, 14.964], [-11.161, -2.537, 14.66], [-9.555, -8.905, 15.035], [-15.695, -7.068, 14.789], [-13.032, -1.07, 14.905], [-8.46, -5.283, 16.918], [-10.503, -3.836, 16.92], [-10.671, -6.324, 16.909], [-11.008, -8.787, 16.886], [-11.146, -11.209, 16.901], [-12.449, -2.442, 16.871], [-12.711, -4.943, 16.878], [-12.941, -7.349, 16.882], [-13.196, -9.887, 16.849], [-14.698, -3.494, 16.913], [-14.896, -5.981, 16.884], [-15.181, -8.421, 16.886], [-7.644, -4.108, 18.873], [-9.636, -2.7, 18.873], [-9.885, -5.165, 18.873], [-10.134, -7.629, 18.873], [-10.383, -10.094, 18.873], [-11.628, -1.292, 18.873], [-11.877, -3.756, 18.873], [-12.126, -6.221, 18.873], [-12.375, -8.686, 18.873], [-13.869, -2.348, 18.873], [-14.118, -4.813, 18.873], [-14.367, -7.277, 18.873], [-9.304, -6.456, 20.874], [-11.296, -5.047, 20.874], [-11.545, -7.512, 20.874], [-11.794, -9.977, 20.874], [-9.055, -3.991, 20.874], [-13.288, -3.639, 20.874], [-13.537, -6.104, 20.874], [-13.786, -8.568, 20.874], [-11.047, -2.583, 20.874], [-9.553, -8.92, 20.874], [-15.777, -7.16, 20.874], [-13.039, -1.174, 20.874]]}, "structure_relaxed_by_DFT": {"cell_angstrom": [[-5.975, 4.225, 0.0], [-2.988, -8.45, 0.0], [0.0, 0.0, 26.374]], "elements": ["Ti", "Ti", "Ti", "Ti", "Ti", "N", "N", "N", "N", "N", "Ti", "Ti", "Ti", "Ti", "Ti", "N", "N", "N", "N", "N", "Ti", "Ti", "Ti", "Ti", "Ti", "N", "N", "N", "N", "N", "Ti", "Ti", "Ti", "Ti", "Ti", "N", "N", "N", "N", "N", "Ti", "Ti", "Ti", "Ti", "Ti", "N", "N", "N", "N", "N", "Ti", "Ti", "Ti", "Ti", "Ti", "N", "N", "N", "N", "N", "Ni", "Ni", "Ni", "Ni", "Ni", "Ni", "Ni", "Ni", "Ni", "Ni", "Ni", "Ni", "Ni", "Ni", "Ni", "Ni", "Ni", "Ni", "Ni", "Ni", "Ni", "Ni", "Ni", "Ni", "Ni", "Ni", "Ni", "Ni", "Ni", "Ni", "Ni", "Ni", "Ni", "Ni", "Ni", "Ni", "Ni", "Ni", "Ni", "Ni", "Ni", "Ni", "Ni", "Ni", "Ni", "Ni", "Ni", "Ni"], "positions_angstrom": [[-4.482, -2.113, 5.639], [-4.482, 2.112, 5.639], [-1.494, -2.113, 5.639], [-4.482, -6.338, 5.639], [-7.469, -2.113, 5.639], [-4.482, -4.224, 5.5], [-4.482, 0.001, 5.5], [-1.494, -4.224, 5.5], [-1.494, 0.001, 5.5], [-7.469, -4.224, 5.5], [-5.976, -4.225, 6.86], [-5.976, -0.0, 6.86], [-2.988, -4.225, 6.86], [-2.988, -0.0, 6.86], [-0.001, -0.0, 6.86], [-5.975, -2.113, 6.949], [-5.975, 2.112, 6.949], [-2.988, -2.113, 6.949], [-2.988, 2.112, 6.949], [-2.988, -6.338, 6.949], [-4.482, -2.112, 8.447], [-4.482, 2.113, 8.447], [-1.494, -2.112, 8.447], [-4.482, -6.338, 8.447], [-7.469, -2.112, 8.447], [-4.482, -4.225, 8.447], [-4.482, 0.0, 8.447], [-1.494, -4.225, 8.447], [-1.494, 0.0, 8.447], [-7.469, -4.225, 8.447], [-5.973, -4.225, 9.967], [-5.978, -0.002, 9.968], [-2.988, -4.228, 9.959], [-2.987, -0.005, 9.963], [0.002, 0.0, 9.968], [-5.972, -2.114, 9.955], [-5.983, 2.112, 9.956], [-3.001, -2.116, 9.951], [-2.984, 2.111, 9.943], [-2.972, -6.34, 9.956], [-4.496, -2.112, 11.506], [-4.475, 2.114, 11.476], [-1.534, -2.098, 11.485], [-4.455, -6.362, 11.478], [-7.443, -2.121, 11.523], [-4.487, -4.231, 11.439], [-4.486, -0.001, 11.44], [-7.464, 0.0, 11.46], [-1.495, -0.005, 11.468], [-7.461, -4.229, 11.465], [-5.95, -4.288, 12.861], [-5.96, 0.073, 12.871], [-3.007, -4.241, 12.823], [-3.017, 0.019, 12.85], [-5.968, 4.19, 12.881], [-5.99, -2.156, 12.951], [-5.986, 2.112, 12.847], [-2.994, -2.139, 12.951], [-5.959, -6.358, 12.894], [-2.977, -6.302, 12.873], [-9.218, -6.388, 14.781], [-11.217, -4.969, 14.996], [-11.505, -7.394, 14.927], [-11.8, -9.997, 14.784], [-9.048, -3.908, 15.108], [-13.295, -3.649, 14.984], [-13.503, -6.031, 14.277], [-13.695, -8.49, 14.986], [-11.133, -2.512, 14.698], [-9.583, -8.859, 15.034], [-15.732, -7.067, 14.8], [-13.028, -1.065, 14.934], [-8.458, -5.26, 16.937], [-10.488, -3.819, 16.944], [-10.678, -6.308, 16.932], [-11.001, -8.765, 16.906], [-11.154, -11.198, 16.927], [-12.455, -2.429, 16.902], [-12.703, -4.923, 16.909], [-12.937, -7.331, 16.914], [-13.202, -9.856, 16.875], [-14.695, -3.484, 16.937], [-14.9, -5.961, 16.888], [-15.179, -8.405, 16.913], [-7.641, -4.088, 18.904], [-9.633, -2.68, 18.904], [-9.882, -5.145, 18.904], [-10.131, -7.609, 18.904], [-10.38, -10.074, 18.904], [-11.624, -1.272, 18.904], [-11.873, -3.736, 18.904], [-12.122, -6.201, 18.904], [-12.371, -8.666, 18.904], [-13.865, -2.328, 18.904], [-14.114, -4.792, 18.904], [-14.363, -7.257, 18.904], [-9.301, -6.436, 20.905], [-11.292, -5.027, 20.905], [-11.541, -7.492, 20.905], [-11.79, -9.957, 20.905], [-9.052, -3.971, 20.905], [-13.284, -3.619, 20.905], [-13.533, -6.084, 20.905], [-13.782, -8.548, 20.905], [-11.044, -2.563, 20.905], [-9.55, -8.9, 20.905], [-15.774, -7.14, 20.905], [-13.035, -1.154, 20.905]]}, "run_times": ["search of a film's placings with PET-MAD (108 atoms): 87 s on 16 vCPUs (AMD EPYC).", "r²SCAN+rVV10 relaxation of a slab (108 atoms): 449 s on 60 vCPUs (AMD EPYC).", "r²SCAN+rVV10 relaxation of a slab, 4 runs (48 to 60 atoms): 58 to 1,048 s each on 16 vCPUs (AMD EPYC, Intel Xeon)."]}